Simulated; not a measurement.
{"formula": "Ba3Ga3N5", "space_group": "C2/c", "property": "electric field gradients and quadrupole couplings", "method": {"name": "r²SCAN", "program": "dft", "known_error": "In our tests on 74 crystals, 83 quadrupole couplings of various elements lay typically 10% from the measured ones, and within 25% four times in five, though small ones can be far off."}, "notes": ["The gradients are for atoms at rest. Vzz is the tensor's principal value of largest size. A coupling is the size of eQVzz/h, for the isotope's tabulated quadrupole moment Q (Stone, IAEA, INDC(NDS)-0833, 2021). A site's number counts its element's sites in the structure's order.", "The remaining notes are on the crystal's structure and ground state.", "The gap in r²SCAN is typically 20 to 30% too narrow, by our tests."], "caution": "Some of these results are doubtful; see the notes after them.", "values": {"sites": {"Ba1": {"Vzz_1e21_V_per_m2": 23.8, "asymmetry": 0.29, "isotope": "137Ba", "quadrupole_coupling_size_MHz": 136, "highest_NQR_line_MHz": 68.8}, "Ba2": {"Vzz_1e21_V_per_m2": 11.3, "asymmetry": 0.36, "isotope": "137Ba", "quadrupole_coupling_size_MHz": 64.6, "highest_NQR_line_MHz": 33.0}, "Ba3": {"Vzz_1e21_V_per_m2": 21.2, "asymmetry": 0.36, "isotope": "137Ba", "quadrupole_coupling_size_MHz": 121, "highest_NQR_line_MHz": 61.8}, "Ba4": {"Vzz_1e21_V_per_m2": 8.94, "asymmetry": 0.17, "isotope": "137Ba", "quadrupole_coupling_size_MHz": 51.0, "highest_NQR_line_MHz": 25.6}, "Ga1": {"Vzz_1e21_V_per_m2": 7.39, "asymmetry": 0.99, "isotope": "69Ga", "quadrupole_coupling_size_MHz": 30.5, "highest_NQR_line_MHz": 17.6}, "Ga2": {"Vzz_1e21_V_per_m2": 7.03, "asymmetry": 0.76, "Vzz_axis": "at 88° to its shortest bond (to N)", "isotope": "69Ga", "quadrupole_coupling_size_MHz": 29.1, "highest_NQR_line_MHz": 15.9}, "Ga3": {"Vzz_1e21_V_per_m2": 5.02, "asymmetry": 0.61, "Vzz_axis": "at 64° to its shortest bond (to N)", "isotope": "69Ga", "quadrupole_coupling_size_MHz": 20.7, "highest_NQR_line_MHz": 11.0}, "N1": {"Vzz_1e21_V_per_m2": -2.26, "asymmetry": 0.9, "isotope": "14N", "quadrupole_coupling_size_MHz": 1.12, "highest_NQR_line_MHz": 1.09}, "N2": {"Vzz_1e21_V_per_m2": -2.31, "asymmetry": 0.58, "isotope": "14N", "quadrupole_coupling_size_MHz": 1.14, "highest_NQR_line_MHz": 1.02}, "N3": {"Vzz_1e21_V_per_m2": -2.99, "asymmetry": 0.46, "isotope": "14N", "quadrupole_coupling_size_MHz": 1.48, "highest_NQR_line_MHz": 1.28}, "N4": {"Vzz_1e21_V_per_m2": -3.04, "asymmetry": 0.33, "isotope": "14N", "quadrupole_coupling_size_MHz": 1.5, "highest_NQR_line_MHz": 1.25}, "N5": {"Vzz_1e21_V_per_m2": 2.46, "asymmetry": 0.83, "isotope": "14N", "quadrupole_coupling_size_MHz": 1.21, "highest_NQR_line_MHz": 1.16}}}, "structure": {"cell": {"a": 16.783, "b": 8.333, "c": 11.651, "beta": 109.81}, "sites": [["Ba", "4e", 0, 0.1554, 0.25], ["Ba", "4e", 0, 0.6617, 0.25], ["Ba", "8f", 0.189, 0.4096, 0.3841], ["Ba", "8f", 0.206, 0.1248, 0.8374], ["Ga", "8f", 0.0793, 0.0675, 0.9984], ["Ga", "8f", 0.0796, 0.4355, 0.0568], ["Ga", "8f", 0.0977, 0.245, 0.5497], ["N", "8f", 0.0302, 0.3987, 0.4211], ["N", "8f", 0.0446, 0.0743, 0.617], ["N", "8f", 0.137, 0.2682, 0.0031], ["N", "8f", 0.1514, 0.1033, 0.4612], ["N", "8f", 0.1564, 0.4079, 0.6735]], "relaxed_in": "r²SCAN", "starting_structure": "a measured one from the Crystallography Open Database"}, "ground_state": {"method": "r²SCAN", "program": "dft", "energy_above_hull_meV_per_atom": 8, "magnetic_order": "none"}, "notes_on_the_results": {"notes": ["By Löwdin's projections, Ga1's p orbital along the axis of Vzz holds 0.51 electrons, and the two across it 0.51 each on average; Ga2's p orbital along the axis of Vzz holds 0.51 electrons, and the two across it 0.53 each on average; Ga3's p orbital along the axis of Vzz holds 0.52 electrons, and the two across it 0.53 each on average. These counts move charge from anions to cations, so they compare only between sites with like neighbours, and to about 0.03 electron. In our tests an imbalance of under 0.2 electron followed the gradient poorly.", "Where the asymmetry is near 1, Vzz's sign and axis say little.", "The remaining notes are on the crystal's structure and ground state.", "Learned potentials relaxed some other structures of this formula and put them higher, and DFT didn't calculate them, so one may still be lower."]}, "run_times": {"this_property": ["r²SCAN single point with electric field gradients (44 atoms, 72 k-points): 29 s on 16 vCPUs (AMD EPYC).", "r²SCAN single point (44 atoms, 72 k-points): 51 s on 16 vCPUs (AMD EPYC).", "Together these used 21 vCPU-minutes."]}}